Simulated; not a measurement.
{"material": "Ir(111) on Ru-ended RuSi(111) (caesium chloride structure)", "family": "metal films on ceramics with which they would react", "design": {"metal": "Ir(111)", "substrate": "RuSi(111):Ru"}, "interface": "Ir(111) on Ru-ended RuSi(111) (caesium chloride structure)", "metal_structure": "fcc", "model": "A clean film on a clean face, at 0 K. It is strained to a common cell with at least six of its atoms to a layer, and never to a smaller one or a multiple of that, even where the two lattices match, so it usually meets the face at many different sites. The work of adhesion is the work to part them, or twice the metal's surface energy if that is less. The contact angle follows from it by the Young–Dupré equation.", "method": "r²SCAN+rVV10 with PAW at 450 eV, in the DFT code. The learned potential PET-MAD searched for the face's reconstruction and the film's placing, and DFT relaxed the lowest that it found, with the ceramic's lower half held and the film's outer layers rigid. There is no dipole correction. Each material's crystal and surface energy, and an insulator's band edges, were calculated once beforehand, and aren't among this design's timed runs.", "check_against_measurements": {"summary": "This method failed its check. On 45 pairs that would react, changes in the work of adhesion were 1.3 J/m² from those of liquid drops, mostly read at second hand, where 0.45 was allowed and predicting none gives 0.94. Under half of the large changes had the right sign. The drops' works were divided by 0.78, for temperature. A real drop lies on the products of its reaction, while this film lies on the unreacted crystal. The angle was not scored, and the height and any barrier are unchecked.", "properties": {}}, "warnings": ["This face's ending names its highest atoms, or an ionic crystal's highest cation, which needn't make up its whole outer plane."], "work_of_adhesion_J_per_m2": 4.0, "work_to_part_J_per_m2": 4.0, "work_to_part_before_sides_relax_J_per_m2": 4.7, "work_to_part_by_PET_MAD_J_per_m2": 3.48, "given_back_as_sides_relax_J_per_m2": {"film": 0.4, "ceramic": 0.3}, "contact_angle_degrees": 68, "metal_surface_energy_J_per_m2": 2.91, "ceramic_surface_energy_mean_of_both_faces_J_per_m2": 2.55, "first_layer_above_highest_ceramic_atom_angstrom": 2.09, "first_layer_to_nearest_ceramic_atom": {"Ir–Ru": {"least_angstrom": 2.49, "mean_angstrom": 2.63, "film_atoms": 7, "film_atoms_near_the_least": 6, "near_means_within_angstrom": 0.35}, "Ir–Si": {"least_angstrom": 2.62, "mean_angstrom": 2.9, "film_atoms": 7, "film_atoms_near_the_least": 3, "near_means_within_angstrom": 0.35}}, "in_the_top_angstrom_of_a_cell_of_the_bare_face": "1 Ru and 1 Si", "area_angstrom2": 43.9, "film_principal_strains": [-0.007, -0.007], "angle_as_laid_between_film_shortest_in_plane_bond_and_face_shortest_repeat_degrees": 10.9, "k_mesh": [4, 4, 1], "crystals": ["RuSi is indexed in Pm-3m, with a = 2.908 Å, as DFT relaxed it. It started from the Materials Project's entry mp-381, which PET-MAD relaxed first."], "structure_relaxed_by_PET_MAD": {"cell_angstrom": [[-6.169, -3.562, 0.0], [0.0, -7.123, 0.0], [0.0, 0.0, 27.14]], "elements": ["Ru", "Ru", "Ru", "Si", "Si", "Si", "Ru", "Ru", "Ru", "Si", "Si", "Si", "Ru", "Ru", "Ru", "Si", "Si", "Si", "Ru", "Ru", "Ru", "Si", "Si", "Si", "Ru", "Ru", "Ru", "Si", "Si", "Si", "Ir", "Ir", "Ir", "Ir", "Ir", "Ir", "Ir", "Ir", "Ir", "Ir", "Ir", "Ir", "Ir", "Ir", "Ir", "Ir", "Ir", "Ir", "Ir", "Ir", "Ir", "Ir", "Ir", "Ir", "Ir", "Ir", "Ir", "Ir"], "positions_angstrom": [[-0.11, -2.258, 12.824], [-3.956, -2.345, 12.821], [-2.107, -6.093, 12.822], [-4.267, -7.09, 12.435], [-2.011, -3.717, 12.429], [0.105, -7.01, 12.424], [-2.056, -1.19, 11.131], [-0.001, -4.748, 11.244], [-4.116, -4.751, 11.309], [-0.014, -2.368, 10.441], [-4.1, -9.49, 10.44], [-2.056, -5.953, 10.441], [-4.138, -7.099, 9.572], [-2.067, -3.597, 9.572], [0.034, 0.009, 9.574], [-2.056, -1.187, 8.771], [0.0, -4.749, 8.771], [-4.113, -4.749, 8.771], [-6.169, -5.936, 7.965], [-4.113, -2.374, 7.965], [-2.056, -5.936, 7.965], [-4.112, -7.124, 7.002], [-2.056, -3.562, 7.002], [-6.169, -3.562, 7.002], [-2.056, -1.188, 6.351], [-6.169, -8.311, 6.351], [-4.112, -4.749, 6.351], [-6.169, -5.936, 5.5], [-4.112, -2.375, 5.5], [-2.056, -5.936, 5.5], [-7.626, -8.792, 15.106], [-5.856, -6.817, 15.104], [-10.283, -8.311, 14.409], [-8.475, -6.3, 14.875], [-6.762, -11.316, 14.877], [-11.2, -12.898, 15.107], [-9.442, -10.889, 14.874], [-9.119, -9.333, 17.221], [-7.357, -7.282, 17.253], [-5.576, -5.25, 17.219], [-9.982, -6.799, 17.22], [-8.226, -11.876, 17.17], [-6.469, -9.858, 17.254], [-10.851, -11.363, 17.252], [-10.576, -9.842, 19.426], [-8.813, -7.806, 19.426], [-7.051, -5.771, 19.426], [-5.288, -3.736, 19.426], [-9.695, -12.386, 19.426], [-7.932, -10.35, 19.426], [-6.17, -8.315, 19.426], [-7.638, -8.824, 21.64], [-5.876, -6.789, 21.64], [-10.282, -8.315, 21.64], [-8.52, -6.28, 21.64], [-6.757, -11.368, 21.64], [-11.164, -12.895, 21.64], [-9.401, -10.859, 21.64]]}, "structure_relaxed_by_DFT": {"cell_angstrom": [[-6.169, -3.562, 0.0], [0.0, -7.123, 0.0], [0.0, 0.0, 27.14]], "elements": ["Ru", "Ru", "Ru", "Si", "Si", "Si", "Ru", "Ru", "Ru", "Si", "Si", "Si", "Ru", "Ru", "Ru", "Si", "Si", "Si", "Ru", "Ru", "Ru", "Si", "Si", "Si", "Ru", "Ru", "Ru", "Si", "Si", "Si", "Ir", "Ir", "Ir", "Ir", "Ir", "Ir", "Ir", "Ir", "Ir", "Ir", "Ir", "Ir", "Ir", "Ir", "Ir", "Ir", "Ir", "Ir", "Ir", "Ir", "Ir", "Ir", "Ir", "Ir", "Ir", "Ir", "Ir", "Ir"], "positions_angstrom": [[-0.075, -2.242, 12.789], [-3.968, -2.379, 12.789], [-2.138, -6.065, 12.789], [-4.268, -7.104, 12.422], [-2.002, -3.702, 12.413], [0.09, -7.004, 12.407], [-2.057, -1.191, 11.125], [-0.001, -4.749, 11.217], [-4.114, -4.75, 11.239], [-0.012, -2.373, 10.4], [-4.105, -9.49, 10.4], [-2.053, -5.951, 10.401], [-4.136, -7.103, 9.551], [-2.064, -3.594, 9.552], [0.03, 0.01, 9.553], [-2.056, -1.187, 8.771], [0.0, -4.749, 8.771], [-4.113, -4.749, 8.771], [-6.169, -5.936, 7.965], [-4.113, -2.374, 7.965], [-2.056, -5.936, 7.965], [-4.112, -7.124, 7.002], [-2.056, -3.562, 7.002], [-6.169, -3.562, 7.002], [-2.056, -1.188, 6.351], [-6.169, -8.311, 6.351], [-4.112, -4.749, 6.351], [-6.169, -5.936, 5.5], [-4.112, -2.375, 5.5], [-2.056, -5.936, 5.5], [-7.618, -8.795, 15.031], [-5.863, -6.822, 15.03], [-10.285, -8.319, 14.542], [-8.474, -6.302, 14.838], [-6.764, -11.317, 14.839], [-11.201, -12.891, 15.031], [-9.445, -10.888, 14.84], [-9.124, -9.331, 17.131], [-7.346, -7.281, 17.16], [-5.574, -5.25, 17.132], [-9.983, -6.801, 17.13], [-8.226, -11.876, 17.079], [-6.478, -9.85, 17.162], [-10.855, -11.374, 17.16], [-10.576, -9.843, 19.33], [-8.813, -7.808, 19.33], [-7.05, -5.772, 19.33], [-5.288, -3.737, 19.33], [-9.694, -12.387, 19.33], [-7.932, -10.352, 19.33], [-6.169, -8.316, 19.33], [-7.638, -8.825, 21.544], [-5.875, -6.79, 21.544], [-10.282, -8.316, 21.544], [-8.519, -6.281, 21.544], [-6.756, -11.369, 21.544], [-11.163, -12.896, 21.544], [-9.4, -10.86, 21.544]]}, "notes_on_the_results": {"warnings": ["By PET-MAD's energies of known phases, these two would react, by 0.06 eV an atom. This is their contact before any new phase has grown."]}, "run_times": ["search of a film's placings with PET-MAD (58 atoms): 38 s on 16 vCPUs (AMD EPYC).", "r²SCAN+rVV10 relaxation of a slab, 5 runs (28 to 58 atoms): 27 to 232 s each on 16 vCPUs (AMD EPYC, Intel Xeon)."]}